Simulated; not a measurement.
{"formula": "CsAg2SnCl8", "space_group": "P-1", "property": "electric field gradients and quadrupole couplings", "method": {"name": "r²SCAN+rVV10", "program": "dft", "known_error": "In our tests on 74 crystals, none a known magnet or with a U, 83 quadrupole couplings lay typically 10% from the measured ones, but small ones can be far off, and in four salts with nearly degenerate d orbitals Fe's Mössbauer splittings were mostly 1.6 to 3 times too large."}, "notes": ["The gradients are for atoms at rest. Vzz is the tensor's principal value of largest size. A coupling is the size of eQVzz/h, for the isotope's tabulated quadrupole moment Q (Stone, IAEA, INDC(NDS)-0833, 2021). A site's number counts its element's sites in the structure's order.", "Spin–orbit coupling is left out, which can move the gradients at and beside Sn. In our tests it moved some heavy elements' by next to nothing, and Bi's in Bi₂Se₃ by over half.", "The gradients are those of the magnetic state, whose order, uneven filling of the orbitals or slight distortion can give a site a gradient or an asymmetry that the structure's symmetry forbids. Where it makes a site's atoms differ, the largest is given. An NQR line leaves out the hyperfine field of that order, which would split it.", "The remaining notes are on the crystal's structure and ground state.", "r²SCAN+rVV10 can choose the wrong magnetic order, or give one to a crystal that really has none."], "caution": "Some of these results are doubtful; see the notes after them.", "structure": {"cell": {"a": 6.46, "b": 6.614, "c": 7.974, "alpha": 82.83, "beta": 84.72, "gamma": 86.81}, "sites": [["Cs", "1a", 0, 0, 0], ["Ag", "2i", 0.4632, 0.5151, 0.2098], ["Sn", "1g", 0, 0.5, 0.5], ["Cl", "2i", 0.0797, 0.547, 0.7866], ["Cl", "2i", 0.1947, 0.796, 0.3815], ["Cl", "2i", 0.3238, 0.2871, 0.4717], ["Cl", "2i", 0.4836, 0.2206, 0.0314]], "relaxed_in": "r²SCAN+rVV10", "starting_structure": "a calculated one from the Alexandria database"}, "values": {"sites": {"Cs": {"Vzz_1e21_V_per_m2": -4.27, "asymmetry": 0.71, "isotope": "133Cs", "quadrupole_coupling_size_MHz": 0.354, "highest_NQR_line_MHz": 0.072}, "Ag": {"Vzz_1e21_V_per_m2": 3.73, "asymmetry": 0.92}, "Sn": {"Vzz_1e21_V_per_m2": 2.77, "asymmetry": 0.92}, "Cl1": {"Vzz_1e21_V_per_m2": 16.0, "asymmetry": 0.22, "Vzz_axis": "towards a neighbouring Sn", "isotope": "35Cl", "quadrupole_coupling_size_MHz": 31.6, "highest_NQR_line_MHz": 15.9}, "Cl2": {"Vzz_1e21_V_per_m2": 16.2, "asymmetry": 0.41, "Vzz_axis": "towards a neighbouring Sn", "isotope": "35Cl", "quadrupole_coupling_size_MHz": 32.1, "highest_NQR_line_MHz": 16.5}, "Cl3": {"Vzz_1e21_V_per_m2": -13.1, "asymmetry": 0.91, "Vzz_axis": "at 88° to its shortest bond (to Sn)", "isotope": "35Cl", "quadrupole_coupling_size_MHz": 25.9, "highest_NQR_line_MHz": 14.7}, "Cl4": {"Vzz_1e21_V_per_m2": 16.4, "asymmetry": 0.54, "Vzz_axis": "at 46° to its shortest bond (to Ag)", "isotope": "35Cl", "quadrupole_coupling_size_MHz": 32.3, "highest_NQR_line_MHz": 16.9}}}, "ground_state": {"method": "r²SCAN+rVV10", "program": "dft", "energy_above_hull_meV_per_atom": 51, "magnetic_order": "antiferromagnetic"}, "notes_on_the_results": {"notes": ["By Löwdin's projections, Cl1's p orbital along the axis of Vzz holds 1.62 electrons, and the two across it 1.91 each on average; Cl2's p orbital along the axis of Vzz holds 1.61 electrons, and the two across it 1.90 each on average; Cl4's p orbital along the axis of Vzz holds 1.64 electrons, and the two across it 1.89 each on average. These counts move charge from anions to cations, so they compare only between sites with like neighbours, and to about 0.03 electron. In our tests such counts followed large changes of a gradient, but not always those of about 10%.", "Where the asymmetry is near 1, Vzz's sign and axis say little.", "The remaining notes are on the crystal's structure and ground state.", "The crystal's relaxation moved far from the starting structure.", "In r²SCAN+rVV10, a gap as narrow as this crystal's is often half the real one, or less."]}, "run_times": {"this_property": ["r²SCAN+rVV10 single point with electric field gradients (24 atoms, 144 k-points, spin-polarised): 3.1 min on 16 vCPUs (Intel Xeon).", "r²SCAN+rVV10 single point (24 atoms, 144 k-points, spin-polarised): 7.0 min on 16 vCPUs (Intel Xeon).", "Together these used 2.7 vCPU-hours."]}}